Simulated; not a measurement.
{"formula": "V2PtGa", "space_group": "P4/mmm", "property": "electric field gradients and quadrupole couplings", "method": {"name": "r²SCAN", "program": "dft", "known_error": "These runs use the DFT code's usual PAW data, as the ground state did."}, "notes": ["The gradients are for atoms at rest. Vzz is the tensor's principal value of largest size. A coupling is the size of eQVzz/h, for the isotope's tabulated quadrupole moment Q (Stone, IAEA, INDC(NDS)-0833, 2021).", "Spin–orbit coupling is left out, which can move the gradients at and beside Pt. In our tests it moved some heavy elements' by next to nothing, and Bi's in Bi₂Se₃ by over half.", "We haven't compared a gradient at Pt with measurement, so the known error doesn't cover it.", "The gradients are those of the magnetic state, whose order, uneven filling of the orbitals or slight distortion can give a site a gradient or an asymmetry that the structure's symmetry forbids. Where it makes a site's atoms differ, the largest is given. An NQR line leaves out the hyperfine field of that order, which would split it.", "The remaining notes are on the crystal's structure and ground state.", "r²SCAN can give a metal moments that are too large, or that the real one lacks, and can choose the wrong order."], "caution": "Some of these results are doubtful; see the notes after them.", "structure": {"cell": {"a": 3.713, "c": 4.152}, "sites": [["V", "2e", 0, 0.5, 0.5], ["Pt", "1a", 0, 0, 0], ["Ga", "1c", 0.5, 0.5, 0]], "relaxed_in": "r²SCAN", "starting_structure": "a calculated one from the Alexandria database"}, "values": {"sites": {"V": {"Vzz_1e21_V_per_m2": 2.67, "asymmetry": 0.11, "isotope": "51V", "quadrupole_coupling_size_MHz": 3.36, "highest_NQR_line_MHz": 0.719}, "Pt": {"Vzz_1e21_V_per_m2": -33.6, "asymmetry": 0.0, "Vzz_axis": "along c"}, "Ga": {"Vzz_1e21_V_per_m2": -4.52, "asymmetry": 0.0, "isotope": "69Ga", "quadrupole_coupling_size_MHz": 18.7, "highest_NQR_line_MHz": 9.35}}}, "ground_state": {"method": "r²SCAN", "program": "dft", "energy_above_hull_meV_per_atom": 18, "magnetic_order": "antiferromagnetic"}, "notes_on_the_results": {"notes": ["By Löwdin's projections in the DFT code, Pt's d orbitals hold 8.92 electrons, and dxy + dx²−y² − (dxz + dyz)/2 − dz² is 0.00, with z along the axis of Vzz. These counts move charge from anions to cations, so they compare only between sites with like neighbours, and to about 0.03 electron. A positive imbalance makes Vzz more positive, but uneven p orbitals, which aren't counted, often outweigh it.", "The gradient at Pt is what is left of large parts that cancel.", "At V and Ga, a coarser mesh of k-points may change the gradient by up to a quarter, or by 0.04 × 10²¹ V/m² where it is small."]}, "run_times": {"this_property": ["r²SCAN single point with electric field gradients (4 atoms, 16,758 k-points, spin-polarised): 1.7 min on 16 vCPUs (Intel Xeon).", "r²SCAN single point with electric field gradients on a coarser k-mesh as a check (4 atoms, 6,656 k-points, spin-polarised): 2.3 min on 4 vCPUs (Intel Xeon).", "r²SCAN single point (4 atoms, 3,872 k-points, spin-polarised): 54 s on 16 vCPUs (AMD EPYC).", "Together these used 51 vCPU-minutes."]}}